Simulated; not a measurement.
{"formula": "LiZnPO4·H2O", "space_group": "Pna2_1", "property": "surface energy and band edges", "of": {"face": "(0 1 0)", "termination": "LiO2H, with Zn at 0.51 Å beneath it as cut"}, "method": {"name": "r²SCAN on a slab, with HSE06 for the band edges that are marked so", "program": "dft", "known_error": "In our tests on ten faces, ionisation energies were on average 0.4 eV off in HSE06 and 0.8 in r²SCAN, and up to 1.1 and 1.7 too low (MgO), and seven faces' affinities 0.3 and 0.4 eV off on average, and up to 0.9 and 1.2; the surface energy is untested."}, "notes": ["The band edges are the crystal's own, and leave out the face's states in the gap.", "The cut breaks 3.7 Li–O (1.92 Å) and 3.7 Zn–O (1.95 Å) bonds per nm², besides 3.7 H···O (2.02 Å) hydrogen bonds, for the two new faces together.", "The slab is bare and stoichiometric. A learned potential (PET-OMat) chose its cut and starting positions, from which r²SCAN relaxed it, with its middle held. A reconstruction may have been missed.", "The remaining notes are on the crystal's structure and ground state.", "The gap in r²SCAN is typically 20 to 30% too narrow, by our tests."], "caution": "Some of these results are doubtful; see the notes after them.", "structure": {"cell": {"a": 10.789, "b": 7.946, "c": 4.978}, "sites": [["Li", "4a", 0.1906, 0.1881, 0], ["Zn", "4a", 0.1237, 0.3786, 0.4998], ["H", "4a", -0.0168, 1.0039, 0.6118], ["H", "4a", 0.025, 0.8228, 0.5804], ["P", "4a", 0.1636, 0.5942, 0.9964], ["O", "4a", 0.0221, 0.0904, 0.9874], ["O", "4a", 0.0436, 0.6866, 0.9199], ["O", "4a", 0.1613, 0.4142, 0.8773], ["O", "4a", 0.1788, 0.5794, 0.3039], ["O", "4a", 0.2263, 0.1917, 0.3777]], "relaxed_in": "r²SCAN", "starting_structure": "a calculated one from the Materials Project", "slab": {"atoms": 120, "thickness_A": 23.8, "surface_cell": {"a": 4.98, "b": 10.79, "gamma": 90.0}}}, "values": {"surface_energy_J_per_m2": 0.5, "ionisation_energy_eV": 7.44, "electron_affinity_eV": 2.55, "ionisation_energy_hse06_eV": 8.36, "electron_affinity_hse06_eV": 2.14, "gap_at_face_eV": 4.38, "filled_surface_states_above_valence_top_eV": 0.51, "tensile_surface_stress_averaged_over_directions_N_per_m": 0.8, "outer_atoms_move_out_from_slab_middle_A": {"H": -0.3, "O": {"least": -0.1, "greatest": 0.03}, "Li": -0.06}}, "ground_state": {"method": "r²SCAN", "program": "dft", "energy_above_hull_meV_per_atom": 11, "magnetic_order": "none"}, "notes_on_the_results": {"notes": ["Relaxing moves H atoms by up to 1.2 Å, so the values are of a face that has rearranged, and may no longer end as it was cut.", "The remaining notes are on the crystal's structure and ground state.", "Another structure of this formula, a measured one (COD 7028168) in space group Pca2_1, lies 5 meV per atom below the crystal."]}, "run_times": {"this_property": ["The learned potential PET-OMat, first guess at the structure, which DFT may not use (40 atoms): 12 s on 4 vCPUs (AMD EPYC).", "The learned potential PET-OMat, screening and relaxations of candidate slabs, 4 runs: from 2.1 min (at most 128 atoms, 1 face) to 21 min (at most 128 atoms, 10 faces) on 16 vCPUs, summing to 39 min.", "r²SCAN relaxation in a fixed cell, 8 runs (cell with vacuum): from 27 s (80 atoms, 12 k-points, 7 steps) to 77 s (120 atoms, 8 k-points, 10 steps) on 16 vCPUs, summing to 7.0 min.", "r²SCAN single point, 11 runs (cell with vacuum): from 9 s (80 atoms, 3 k-points) to 46 s (120 atoms, 10 k-points) on 16 vCPUs (AMD EPYC), summing to 4.8 min.", "r²SCAN single point, 4 runs (40 atoms): from 13 s (6 k-points, cell with vacuum) to 32 s (40 k-points) on 4 vCPUs, summing to 88 s.", "r²SCAN single point with band energies, 4 runs (cell with vacuum): from 49 s (80 atoms, 15 k-points, bands at 22 k-points) to 95 s (120 atoms, 10 k-points, bands at 18 k-points) on 16 vCPUs (AMD EPYC), summing to 5.2 min.", "r²SCAN single point with band energies, 2 runs (40 atoms, bands at 1 k-point): 21 s (18 k-points) and 26 s (30 k-points) on 4 vCPUs (Intel Xeon).", "HSE06 single point with band energies (40 atoms, 18 k-points, bands at 1 k-point): 26 s on 16 vCPUs (AMD EPYC).", "HSE06 single point, 4 runs (cell with vacuum): from 28 s (40 atoms, 6 k-points) to 2.4 min (80 atoms, 6 k-points) on 16 vCPUs, summing to 5.2 min.", "Together these used 17 vCPU-hours.", "These runs were for 4 cuts of its faces together."]}}